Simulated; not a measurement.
{"formula": "WMoTe4", "space_group": "Cmm2", "property": "large polarons", "method": {"name": "r²SCAN+rVV10, by Fröhlich's model and Feynman's solution of it, from the band masses, the Born charges and the vibrations at Γ, with the response to a field in r²SCAN", "program": "dft", "known_error": "In our tests on six simple semiconductors and halides, the electrons' coupling lay within 20% of the value that follows from measurements in five (listed by Devreese, arXiv:cond-mat/0004497) and was half of it in CuCl (whose measured phonon we took from memory), and holes, edges of d or f bands and compounds of Pb, Bi or Po weren't tested."}, "notes": ["Spin–orbit coupling is left out. Where an edge is made of the levels of W or Te, other than s levels, it can change that carrier's mass severalfold, and the other values change with the mass.", "Masses are in electron masses, at the polar phonons' energy from each band edge, and α is the Fröhlich coupling. The model leaves out short-range forces, which can trap a carrier whatever its α.", "Here k is in the reciprocal vectors of the cell that is given.", "The remaining notes are on the crystal's structure and ground state.", "Without spin–orbit coupling, a narrow gap in r²SCAN+rVV10 of a compound of Sb, Te, Hg or Tl can be too wide as well as too narrow.", "With spin–orbit coupling a gap in r²SCAN+rVV10 is usually too narrow, so it needn't be nearer the real one than the gap without."], "caution": "Some of these results are doubtful; see the notes after them.", "structure": {"cell": {"a": 3.553, "b": 14.522, "c": 6.121}, "sites": [["W", "2a", 0, 0, 0], ["Mo", "2b", 0, 0.5, 0.4983], ["Te", "4e", 0, 0.1238, 0.3332], ["Te", "4e", 0, 0.3766, 0.8327]], "relaxed_in": "r²SCAN+rVV10", "starting_structure": "a calculated one from the Open Quantum Materials Database"}, "values": {"electron_frohlich_coupling": 0.07, "electron_polaron_binding_meV": 2.0, "electron_polaron_mass_m_e": 0.67, "hole_frohlich_coupling": null, "hole_polaron_binding_meV": null, "hole_polaron_mass_m_e": null, "mean_longitudinal_polar_phonon_meV": 29}, "ground_state": {"method": "r²SCAN+rVV10", "program": "dft", "energy_above_hull_meV_per_atom": 25, "magnetic_order": "none"}, "notes_on_the_results": {"notes": ["ε∞ is 14.33 and ε₀ is 15.2, and 1/ε∞ − 1/ε₀, as a mean over directions, is 0.00381. The longitudinal polar modes that screen most lie between 24 and 35 meV.", "Electrons, at a point near k = (0.21, 0, 0.43): the conductivity mass is 0.66, and α uses ⟨√m⟩² = 0.72. Summed over the polar modes, α is 0.07, and with a mean phonon of 29 meV the length √(ħ/2mω) is 13.6 Å. The polaron is bound by 2.0 meV, and its mass is 0.67. With the band's anisotropy, the coupling is taken to add to the polaron's mass as α = 0.08 would in a round band. By direction and band, the masses run from about 0.45 to 1.6 or more, so one mass stands for them only roughly. Another valley at a point near k = (0.4, 0, 0), 0.05 eV further from the gap, is left out.", "Holes, at the zone-boundary point k = (0, 1, 0): the conductivity mass is 1.5, and α uses ⟨√m⟩² = 1.5. Summed over the polar modes, α is 0.10, and with a mean phonon of 29 meV the length √(ħ/2mω) is 9.5 Å. The polaron is bound by 2.9 meV, and its mass is 1.5. None of these numbers for the holes counts as a value, since in r²SCAN+rVV10 another valley at a point near k = (0.33, 1, 0), or a flat stretch of the band, lies within 0.05 eV of their edge, and the model leaves that out.", "In this method a strain lowers the structure's energy, so it is mechanically unstable, and these values are for it undistorted.", "With so narrow a calculated gap, ε∞ and a light band's mass can be far off, and the polarons' values with them.", "The remaining notes are on the crystal's structure and ground state.", "Another structure of this formula, one from Alexandria in space group Cm, lies 16 meV per atom below the crystal."]}, "run_times": {"this_property": ["r²SCAN+rVV10 finite-difference Γ-point phonons with their ground state (6 atoms, 160 k-points): 35 s on 16 vCPUs (AMD EPYC).", "r²SCAN DFPT permittivity and Born charges with their ground state (6 atoms, 160 k-points, further k-points of its own for the field's response): 25 s on 16 vCPUs (AMD EPYC).", "r²SCAN+rVV10 single point with band energies (6 atoms, 60 k-points, bands at 196 k-points): 5 s on 16 vCPUs (AMD EPYC).", "r²SCAN+rVV10 single point with band energies, 6 runs (6 atoms, 60 k-points): from 3 s (bands at 1 k-point) to 6 s (bands at 56 k-points) on 4 vCPUs (AMD EPYC), summing to 28 s.", "Together these used 19 vCPU-minutes."]}}